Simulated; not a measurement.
{"formula": "Tl2PbHfS4", "space_group": "C2/c", "property": "large polarons", "method": {"name": "r²SCAN+rVV10, by Fröhlich's model and Feynman's solution of it, from the band masses, the Born charges and the vibrations at Γ, with the response to a field in r²SCAN", "program": "dft", "known_error": "In our tests on six simple semiconductors and halides, the electrons' coupling lay within 20% of the value that follows from measurements in five (listed by Devreese, arXiv:cond-mat/0004497) and was half of it in CuCl (whose measured phonon we took from memory), and holes, edges of d or f bands and compounds of Pb, Bi or Po weren't tested."}, "notes": ["Spin–orbit coupling is left out. Where an edge is made of the levels of Tl or Pb or Hf, other than s levels, it can change that carrier's mass severalfold, and the other values change with the mass.", "Masses are in electron masses, at the polar phonons' energy from each band edge, and α is the Fröhlich coupling. The model leaves out short-range forces, which can trap a carrier whatever its α.", "Here k is in the reciprocal vectors of the cell that is given.", "The remaining notes are on the crystal's structure and ground state.", "Without spin–orbit coupling, the gap in r²SCAN+rVV10 of a compound of Pb, Bi or Po can be far wider than the real one, as it is in PbTe and Bi₂Te₃.", "With spin–orbit coupling a gap in r²SCAN+rVV10 is usually too narrow, so it needn't be nearer the real one than the gap without."], "caution": "Some of these results are doubtful; see the notes after them.", "values": {"electron_frohlich_coupling": 1.03, "electron_polaron_binding_meV": 29, "electron_polaron_mass_m_e": 0.37, "hole_frohlich_coupling": 1.16, "hole_polaron_binding_meV": 33, "hole_polaron_mass_m_e": 0.48, "mean_longitudinal_polar_phonon_meV": 28}, "structure": {"cell": {"a": 15.463, "b": 8.229, "c": 6.722, "beta": 109.24}, "sites": [["Tl", "8f", 0.2491, 0.1257, 0.2307], ["Pb", "4e", 0, 0.8769, 0.25], ["Hf", "4e", 0, 0.3791, 0.25], ["S", "8f", 0.0958, 0.3976, 0.0029], ["S", "8f", 0.1068, 0.1639, 0.4635]], "relaxed_in": "r²SCAN+rVV10", "starting_structure": "a measured one from the Crystallography Open Database"}, "ground_state": {"method": "r²SCAN+rVV10", "program": "dft", "energy_above_hull_meV_per_atom": 0, "magnetic_order": "none"}, "notes_on_the_results": {"notes": ["ε∞ is 9.01 and ε₀ is 33.5, and 1/ε∞ − 1/ε₀, as a mean over directions, is 0.0809. The longitudinal polar modes that screen most lie between 12 and 36 meV.", "Electrons, at Γ: the conductivity mass is 0.31, and α uses ⟨√m⟩² = 0.31. Summed over the polar modes, α is 1.03, and with a mean phonon of 28 meV the length √(ħ/2mω) is 21.0 Å. The polaron is bound by 28.8 meV, and its mass is 0.37.", "Holes, at the zone-boundary point k = (1, 0, 0): the conductivity mass is 0.38, and α uses ⟨√m⟩² = 0.40. Summed over the polar modes, α is 1.16, and with a mean phonon of 28 meV the length √(ħ/2mω) is 18.5 Å. The polaron is bound by 32.7 meV, and its mass is 0.48.", "With so narrow a calculated gap, ε∞ and a light band's mass can be far off, and the polarons' values with them."]}, "run_times": {"this_property": ["r²SCAN+rVV10 finite-difference Γ-point phonons with their ground state (16 atoms, 48 k-points): 5.2 min on 16 vCPUs (Intel Xeon).", "r²SCAN DFPT permittivity and Born charges with their ground state (16 atoms, 48 k-points, further k-points of its own for the field's response): 59 s on 16 vCPUs (AMD EPYC).", "r²SCAN+rVV10 single point with band energies, 2 runs (16 atoms, 24 k-points, bands at 105 k-points): 22 to 27 s each on 16 vCPUs (Intel Xeon).", "Together these used 1.9 vCPU-hours."]}}